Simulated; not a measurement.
{"series": "on amorphous InGaZnO₄ with 6.9 OH per nm²: M(C₅H₅)(NMe₂)₃ binds at O–H and loses NMe₂ as HNMe₂", "what_changes": "the central atom M", "about": "These values are gathered from the members' own records, and the series may have further members that aren't given here. A pair of members is compared in the methods that have both. The methods disagree on it if two put it in opposite orders, each by more than any stated margin, and it's otherwise too close to tell if one is within that margin. Signs are counted likewise. A percentage is null where the mean size is within the margin. Agreement between methods doesn't show that they're right.", "quantities": [{"quantity": "the barrier from the lowest earlier minimum on the surface to the saddle, in eV", "methods_and_checks": ["Plane-wave PAW DFT on slabs in VASP 6.6.1, with no zero-point terms. A learned potential proposed the structures, r²SCAN+rVV10 converged them, and any other method is a single point on those. This sort of step missed our check against measurements. Against 4 measured apparent activation energies, of silanes with silica's OH and of water with Al–CH₃, with zero-point terms added, r²SCAN+rVV10 was off by 0.27 eV on average (31% of their mean size), and too low in 2. On the same structures the error was 0.26 eV (30%) in HSE06-D3(BJ), 0.28 eV (33%) in rev-vdW-DF2, 0.48 eV (56%) in RPBE. Of 5 differences over 0.3 eV between those cases, r²SCAN+rVV10 had the right sign in 3, and was off by 0.45 eV (55%) on average. One reference was measured in supercritical CO₂, and one is our slope through two measured rates. No barrier of a metal precursor, or on a nitride, was checked. As a rough test of energies, one molecule's ligand exchanges in r²SCAN+rVV10 released this share of a whole cycle's measured heat, which includes the film's condensation: 72% for Al₂O₃. These checks, and any counts of repeated searches, are from calculations in our DFT code, another code. On our DFT code's structures for 81 cases, VASP's barriers and energies differed from that code's by a mean 0.016 eV in r²SCAN+rVV10 (1.4% of their mean size), by 0.009 eV or less in HSE06-D3(BJ) and RPBE (under 1%), and by 0.031 eV in rev-vdW-DF2 (3%). In the 38 quickest of 64 cases that were repeated whole, r²SCAN+rVV10's values differed by a median 0.013 eV (1%). But three of those searches ended with another path or site, and had values up to fourfold, or 1.5 eV, apart. RPBE has no dispersion term, so can put a state that dispersion binds, as it does a large adsorbed molecule, far too high. The methods' agreement is therefore also counted without it."], "members": [{"member": "Hf", "note": "Its own record lists a doubt. It lies at whichever site of one amorphous patch its own search chose, so a difference from another member can be that of their sites.", "r²SCAN+rVV10": 1.21, "HSE06-D3(BJ)": 1.24, "rev-vdW-DF2": 1.18, "RPBE": 1.15}, {"member": "Zr", "note": "Its own record lists a doubt. It lies at whichever site of one amorphous patch its own search chose, so a difference from another member can be that of their sites.", "r²SCAN+rVV10": 1.21, "HSE06-D3(BJ)": 1.22, "rev-vdW-DF2": 1.08, "RPBE": 0.52}], "agreement": {"margin": 0.03, "all methods but RPBE": {"on_each_member's_sign": {"agree": 2, "disagree": 0}, "on_each_pair's_order": {"agree": 0, "disagree": 0, "too_close_to_tell": 1}}, "all methods": {"on_each_member's_sign": {"agree": 2, "disagree": 0}, "on_each_pair's_order": {"agree": 0, "disagree": 0, "too_close_to_tell": 1}}, "HSE06-D3(BJ) against r²SCAN+rVV10": {"on_each_member's_sign": {"agree": 2, "disagree": 0}, "on_each_pair's_order": {"agree": 0, "disagree": 0, "too_close_to_tell": 1}, "mean_difference": 0.02, "mean_absolute_difference_as_percent_of_the_mean_size": 1.7, "mean_absolute_difference_in_changes_between_members_as_percent_of_their_mean_size": null}, "rev-vdW-DF2 against r²SCAN+rVV10": {"on_each_member's_sign": {"agree": 2, "disagree": 0}, "on_each_pair's_order": {"agree": 0, "disagree": 0, "too_close_to_tell": 1}, "mean_difference": -0.08, "mean_absolute_difference_as_percent_of_the_mean_size": 6.6, "mean_absolute_difference_in_changes_between_members_as_percent_of_their_mean_size": null}, "RPBE against r²SCAN+rVV10": {"on_each_member's_sign": {"agree": 2, "disagree": 0}, "on_each_pair's_order": {"agree": 0, "disagree": 0, "too_close_to_tell": 1}, "mean_difference": -0.375, "mean_absolute_difference_as_percent_of_the_mean_size": 31.0, "mean_absolute_difference_in_changes_between_members_as_percent_of_their_mean_size": null}}}, {"quantity": "the largest rise on the whole way from the reactants to the products, any desorption included, in eV", "methods_and_checks": ["Plane-wave PAW DFT on slabs in VASP 6.6.1, with no zero-point terms. A learned potential proposed the structures, r²SCAN+rVV10 converged them, and any other method is a single point on those. This sort of step missed our check against measurements. Against 4 measured apparent activation energies, of silanes with silica's OH and of water with Al–CH₃, with zero-point terms added, r²SCAN+rVV10 was off by 0.27 eV on average (31% of their mean size), and too low in 2. On the same structures the error was 0.26 eV (30%) in HSE06-D3(BJ), 0.28 eV (33%) in rev-vdW-DF2, 0.48 eV (56%) in RPBE. Of 5 differences over 0.3 eV between those cases, r²SCAN+rVV10 had the right sign in 3, and was off by 0.45 eV (55%) on average. One reference was measured in supercritical CO₂, and one is our slope through two measured rates. No barrier of a metal precursor, or on a nitride, was checked. As a rough test of energies, one molecule's ligand exchanges in r²SCAN+rVV10 released this share of a whole cycle's measured heat, which includes the film's condensation: 72% for Al₂O₃. These checks, and any counts of repeated searches, are from calculations in our DFT code, another code. On our DFT code's structures for 81 cases, VASP's barriers and energies differed from that code's by a mean 0.016 eV in r²SCAN+rVV10 (1.4% of their mean size), by 0.009 eV or less in HSE06-D3(BJ) and RPBE (under 1%), and by 0.031 eV in rev-vdW-DF2 (3%). In the 38 quickest of 64 cases that were repeated whole, r²SCAN+rVV10's values differed by a median 0.013 eV (1%). But three of those searches ended with another path or site, and had values up to fourfold, or 1.5 eV, apart. RPBE has no dispersion term, so can put a state that dispersion binds, as it does a large adsorbed molecule, far too high. The methods' agreement is therefore also counted without it."], "members": [{"member": "Hf", "note": "Its own record lists a doubt. It lies at whichever site of one amorphous patch its own search chose, so a difference from another member can be that of their sites.", "r²SCAN+rVV10": 1.21, "HSE06-D3(BJ)": 1.24, "rev-vdW-DF2": 1.18, "RPBE": 1.46}, {"member": "Zr", "note": "Its own record lists a doubt. It lies at whichever site of one amorphous patch its own search chose, so a difference from another member can be that of their sites.", "r²SCAN+rVV10": 1.21, "HSE06-D3(BJ)": 1.22, "rev-vdW-DF2": 1.08, "RPBE": 0.81}], "agreement": {"margin": 0.03, "all methods but RPBE": {"on_each_member's_sign": {"agree": 2, "disagree": 0}, "on_each_pair's_order": {"agree": 0, "disagree": 0, "too_close_to_tell": 1}}, "all methods": {"on_each_member's_sign": {"agree": 2, "disagree": 0}, "on_each_pair's_order": {"agree": 0, "disagree": 0, "too_close_to_tell": 1}}, "HSE06-D3(BJ) against r²SCAN+rVV10": {"on_each_member's_sign": {"agree": 2, "disagree": 0}, "on_each_pair's_order": {"agree": 0, "disagree": 0, "too_close_to_tell": 1}, "mean_difference": 0.02, "mean_absolute_difference_as_percent_of_the_mean_size": 1.7, "mean_absolute_difference_in_changes_between_members_as_percent_of_their_mean_size": null}, "rev-vdW-DF2 against r²SCAN+rVV10": {"on_each_member's_sign": {"agree": 2, "disagree": 0}, "on_each_pair's_order": {"agree": 0, "disagree": 0, "too_close_to_tell": 1}, "mean_difference": -0.08, "mean_absolute_difference_as_percent_of_the_mean_size": 6.6, "mean_absolute_difference_in_changes_between_members_as_percent_of_their_mean_size": null}, "RPBE against r²SCAN+rVV10": {"on_each_member's_sign": {"agree": 2, "disagree": 0}, "on_each_pair's_order": {"agree": 0, "disagree": 0, "too_close_to_tell": 1}, "mean_difference": -0.075, "mean_absolute_difference_as_percent_of_the_mean_size": 26.9, "mean_absolute_difference_in_changes_between_members_as_percent_of_their_mean_size": null}}}, {"quantity": "the saddle's energy from the gas, in eV", "methods_and_checks": ["Plane-wave PAW DFT on slabs in VASP 6.6.1, with no zero-point terms. A learned potential proposed the structures, r²SCAN+rVV10 converged them, and any other method is a single point on those. This sort of step missed our check against measurements. Against 4 measured apparent activation energies, of silanes with silica's OH and of water with Al–CH₃, with zero-point terms added, r²SCAN+rVV10 was off by 0.27 eV on average (31% of their mean size), and too low in 2. On the same structures the error was 0.26 eV (30%) in HSE06-D3(BJ), 0.28 eV (33%) in rev-vdW-DF2, 0.48 eV (56%) in RPBE. Of 5 differences over 0.3 eV between those cases, r²SCAN+rVV10 had the right sign in 3, and was off by 0.45 eV (55%) on average. One reference was measured in supercritical CO₂, and one is our slope through two measured rates. No barrier of a metal precursor, or on a nitride, was checked. As a rough test of energies, one molecule's ligand exchanges in r²SCAN+rVV10 released this share of a whole cycle's measured heat, which includes the film's condensation: 72% for Al₂O₃. These checks, and any counts of repeated searches, are from calculations in our DFT code, another code. On our DFT code's structures for 81 cases, VASP's barriers and energies differed from that code's by a mean 0.016 eV in r²SCAN+rVV10 (1.4% of their mean size), by 0.009 eV or less in HSE06-D3(BJ) and RPBE (under 1%), and by 0.031 eV in rev-vdW-DF2 (3%). In the 38 quickest of 64 cases that were repeated whole, r²SCAN+rVV10's values differed by a median 0.013 eV (1%). But three of those searches ended with another path or site, and had values up to fourfold, or 1.5 eV, apart. RPBE has no dispersion term, so can put a state that dispersion binds, as it does a large adsorbed molecule, far too high. The methods' agreement is therefore also counted without it."], "members": [{"member": "Hf", "note": "Its own record lists a doubt. It lies at whichever site of one amorphous patch its own search chose, so a difference from another member can be that of their sites.", "r²SCAN+rVV10": -1.4, "HSE06-D3(BJ)": -1.25, "rev-vdW-DF2": -1.05, "RPBE": 1.46}, {"member": "Zr", "note": "Its own record lists a doubt. It lies at whichever site of one amorphous patch its own search chose, so a difference from another member can be that of their sites.", "r²SCAN+rVV10": -1.43, "HSE06-D3(BJ)": -1.33, "rev-vdW-DF2": -1.18, "RPBE": 0.81}], "agreement": {"margin": 0.03, "all methods but RPBE": {"on_each_member's_sign": {"agree": 2, "disagree": 0}, "on_each_pair's_order": {"agree": 0, "disagree": 0, "too_close_to_tell": 1}}, "all methods": {"on_each_member's_sign": {"agree": 0, "disagree": 2}, "on_each_pair's_order": {"agree": 0, "disagree": 0, "too_close_to_tell": 1}}, "HSE06-D3(BJ) against r²SCAN+rVV10": {"on_each_member's_sign": {"agree": 2, "disagree": 0}, "on_each_pair's_order": {"agree": 0, "disagree": 0, "too_close_to_tell": 1}, "mean_difference": 0.125, "mean_absolute_difference_as_percent_of_the_mean_size": 8.8, "mean_absolute_difference_in_changes_between_members_as_percent_of_their_mean_size": 166.7}, "rev-vdW-DF2 against r²SCAN+rVV10": {"on_each_member's_sign": {"agree": 2, "disagree": 0}, "on_each_pair's_order": {"agree": 0, "disagree": 0, "too_close_to_tell": 1}, "mean_difference": 0.3, "mean_absolute_difference_as_percent_of_the_mean_size": 21.2, "mean_absolute_difference_in_changes_between_members_as_percent_of_their_mean_size": 333.3}, "RPBE against r²SCAN+rVV10": {"on_each_member's_sign": {"agree": 0, "disagree": 2}, "on_each_pair's_order": {"agree": 0, "disagree": 0, "too_close_to_tell": 1}, "mean_difference": 2.55, "mean_absolute_difference_as_percent_of_the_mean_size": 180.2, "mean_absolute_difference_in_changes_between_members_as_percent_of_their_mean_size": 2066.7}}}, {"quantity": "the adsorption energy, in eV", "methods_and_checks": ["Plane-wave PAW DFT on slabs in VASP 6.6.1, with no zero-point terms. A learned potential proposed the structures, r²SCAN+rVV10 converged them, and any other method is a single point on those. This sort of step missed our check against measurements. Against 4 measured apparent activation energies, of silanes with silica's OH and of water with Al–CH₃, with zero-point terms added, r²SCAN+rVV10 was off by 0.27 eV on average (31% of their mean size), and too low in 2. On the same structures the error was 0.26 eV (30%) in HSE06-D3(BJ), 0.28 eV (33%) in rev-vdW-DF2, 0.48 eV (56%) in RPBE. Of 5 differences over 0.3 eV between those cases, r²SCAN+rVV10 had the right sign in 3, and was off by 0.45 eV (55%) on average. One reference was measured in supercritical CO₂, and one is our slope through two measured rates. No barrier of a metal precursor, or on a nitride, was checked. As a rough test of energies, one molecule's ligand exchanges in r²SCAN+rVV10 released this share of a whole cycle's measured heat, which includes the film's condensation: 72% for Al₂O₃. These checks, and any counts of repeated searches, are from calculations in our DFT code, another code. On our DFT code's structures for 81 cases, VASP's barriers and energies differed from that code's by a mean 0.016 eV in r²SCAN+rVV10 (1.4% of their mean size), by 0.009 eV or less in HSE06-D3(BJ) and RPBE (under 1%), and by 0.031 eV in rev-vdW-DF2 (3%). In the 38 quickest of 64 cases that were repeated whole, r²SCAN+rVV10's values differed by a median 0.013 eV (1%). But three of those searches ended with another path or site, and had values up to fourfold, or 1.5 eV, apart. RPBE has no dispersion term, so can put a state that dispersion binds, as it does a large adsorbed molecule, far too high. The methods' agreement is therefore also counted without it."], "members": [{"member": "Hf", "note": "Its own record lists a doubt. It lies at whichever site of one amorphous patch its own search chose, so a difference from another member can be that of their sites.", "r²SCAN+rVV10": -2.61, "HSE06-D3(BJ)": -2.49, "rev-vdW-DF2": -2.23, "RPBE": 0.3}, {"member": "Zr", "note": "Its own record lists a doubt. It lies at whichever site of one amorphous patch its own search chose, so a difference from another member can be that of their sites.", "r²SCAN+rVV10": -2.64, "HSE06-D3(BJ)": -2.55, "rev-vdW-DF2": -2.26, "RPBE": 0.29}], "agreement": {"margin": 0.03, "all methods but RPBE": {"on_each_member's_sign": {"agree": 2, "disagree": 0}, "on_each_pair's_order": {"agree": 0, "disagree": 0, "too_close_to_tell": 1}}, "all methods": {"on_each_member's_sign": {"agree": 0, "disagree": 2}, "on_each_pair's_order": {"agree": 0, "disagree": 0, "too_close_to_tell": 1}}, "HSE06-D3(BJ) against r²SCAN+rVV10": {"on_each_member's_sign": {"agree": 2, "disagree": 0}, "on_each_pair's_order": {"agree": 0, "disagree": 0, "too_close_to_tell": 1}, "mean_difference": 0.105, "mean_absolute_difference_as_percent_of_the_mean_size": 4.0, "mean_absolute_difference_in_changes_between_members_as_percent_of_their_mean_size": 100.0}, "rev-vdW-DF2 against r²SCAN+rVV10": {"on_each_member's_sign": {"agree": 2, "disagree": 0}, "on_each_pair's_order": {"agree": 0, "disagree": 0, "too_close_to_tell": 1}, "mean_difference": 0.38, "mean_absolute_difference_as_percent_of_the_mean_size": 14.5, "mean_absolute_difference_in_changes_between_members_as_percent_of_their_mean_size": 0.0}, "RPBE against r²SCAN+rVV10": {"on_each_member's_sign": {"agree": 0, "disagree": 2}, "on_each_pair's_order": {"agree": 0, "disagree": 0, "too_close_to_tell": 1}, "mean_difference": 2.92, "mean_absolute_difference_as_percent_of_the_mean_size": 111.2, "mean_absolute_difference_in_changes_between_members_as_percent_of_their_mean_size": 66.7}}}, {"quantity": "the reaction energy, in eV", "methods_and_checks": ["Plane-wave PAW DFT on slabs in VASP 6.6.1, with no zero-point terms. A learned potential proposed the structures, r²SCAN+rVV10 converged them, and any other method is a single point on those. This sort of step missed our check against measurements. Against 4 measured apparent activation energies, of silanes with silica's OH and of water with Al–CH₃, with zero-point terms added, r²SCAN+rVV10 was off by 0.27 eV on average (31% of their mean size), and too low in 2. On the same structures the error was 0.26 eV (30%) in HSE06-D3(BJ), 0.28 eV (33%) in rev-vdW-DF2, 0.48 eV (56%) in RPBE. Of 5 differences over 0.3 eV between those cases, r²SCAN+rVV10 had the right sign in 3, and was off by 0.45 eV (55%) on average. One reference was measured in supercritical CO₂, and one is our slope through two measured rates. No barrier of a metal precursor, or on a nitride, was checked. As a rough test of energies, one molecule's ligand exchanges in r²SCAN+rVV10 released this share of a whole cycle's measured heat, which includes the film's condensation: 72% for Al₂O₃. These checks, and any counts of repeated searches, are from calculations in our DFT code, another code. On our DFT code's structures for 81 cases, VASP's barriers and energies differed from that code's by a mean 0.016 eV in r²SCAN+rVV10 (1.4% of their mean size), by 0.009 eV or less in HSE06-D3(BJ) and RPBE (under 1%), and by 0.031 eV in rev-vdW-DF2 (3%). In the 38 quickest of 64 cases that were repeated whole, r²SCAN+rVV10's values differed by a median 0.013 eV (1%). But three of those searches ended with another path or site, and had values up to fourfold, or 1.5 eV, apart. RPBE has no dispersion term, so can put a state that dispersion binds, as it does a large adsorbed molecule, far too high. The methods' agreement is therefore also counted without it."], "members": [{"member": "Hf", "note": "Its own record lists a doubt. It lies at whichever site of one amorphous patch its own search chose, so a difference from another member can be that of their sites.", "r²SCAN+rVV10": -2.56, "HSE06-D3(BJ)": -2.48, "rev-vdW-DF2": -2.25, "RPBE": -0.75}, {"member": "Zr", "note": "Its own record lists a doubt. It lies at whichever site of one amorphous patch its own search chose, so a difference from another member can be that of their sites.", "r²SCAN+rVV10": -2.65, "HSE06-D3(BJ)": -2.59, "rev-vdW-DF2": -2.35, "RPBE": -0.85}], "agreement": {"margin": 0.03, "all methods but RPBE": {"on_each_member's_sign": {"agree": 2, "disagree": 0}, "on_each_pair's_order": {"agree": 1, "disagree": 0}}, "all methods": {"on_each_member's_sign": {"agree": 2, "disagree": 0}, "on_each_pair's_order": {"agree": 1, "disagree": 0}}, "HSE06-D3(BJ) against r²SCAN+rVV10": {"on_each_member's_sign": {"agree": 2, "disagree": 0}, "on_each_pair's_order": {"agree": 1, "disagree": 0}, "mean_difference": 0.07, "mean_absolute_difference_as_percent_of_the_mean_size": 2.7, "mean_absolute_difference_in_changes_between_members_as_percent_of_their_mean_size": 22.2}, "rev-vdW-DF2 against r²SCAN+rVV10": {"on_each_member's_sign": {"agree": 2, "disagree": 0}, "on_each_pair's_order": {"agree": 1, "disagree": 0}, "mean_difference": 0.305, "mean_absolute_difference_as_percent_of_the_mean_size": 11.7, "mean_absolute_difference_in_changes_between_members_as_percent_of_their_mean_size": 11.1}, "RPBE against r²SCAN+rVV10": {"on_each_member's_sign": {"agree": 2, "disagree": 0}, "on_each_pair's_order": {"agree": 1, "disagree": 0}, "mean_difference": 1.8, "mean_absolute_difference_as_percent_of_the_mean_size": 69.3, "mean_absolute_difference_in_changes_between_members_as_percent_of_their_mean_size": 11.1}}}]}